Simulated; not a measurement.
{"formula": "Hf6Sn2P", "space_group": "P-62m", "property": "Mössbauer parameters", "of": {"nucleus": "119Sn"}, "method": {"name": "r²SCAN", "program": "dft", "known_error": "In our tests its isomer shifts missed 27 measured ones by 0.12 mm/s on average, and its splittings were typically a quarter off, and too large for tin(II)."}, "notes": ["The parameters are for atoms at rest. Velocities are for the γ ray of 23.87 keV. The splitting has the sign of eQVzz, for the excited level's tabulated quadrupole moment Q of −132 mb (Stone, IAEA, INDC(NDS)-0833, 2021).", "The isomer shift is against CaSnO₃ or SnO₂, from the density at the nucleus by a straight line that is fitted to the measured shifts of 27 sites. How well it ranks similar crystals hasn't been tested.", "Spin–orbit coupling is left out, which can move the gradients at and beside Hf and Sn. In our tests it moved some heavy elements' by next to nothing, and Bi's in Bi₂Se₃ by over half."], "structure": {"cell": {"a": 7.509, "c": 3.781}, "sites": [["Hf", "3f", 0.2421, 0, 0], ["Hf", "3g", 0.6124, 0, 0.5], ["Sn", "2c", "1/3", "2/3", 0], ["P", "1b", 0, 0, 0.5]], "relaxed_in": "r²SCAN", "starting_structure": "a guess, made by putting other elements into a known structure and scaling its cell"}, "values": {"sites": {"Sn": {"isomer_shift_mm_per_s": 1.61, "quadrupole_splitting_mm_per_s": -0.67, "Vzz_1e21_V_per_m2": 8.08, "asymmetry": 0, "Vzz_axis": "along c"}}}, "ground_state": {"method": "r²SCAN", "program": "dft", "energy_above_hull_meV_per_atom": 0, "magnetic_order": "none"}, "notes_on_the_results": {"notes": ["By Löwdin's projections, Sn's valence shell holds 1.26 s and 3.16 p electrons, of which the p orbital along the axis of Vzz holds 0.98 electrons, and the two across it 1.09 each on average. These counts move charge from anions to cations, so they compare only between sites with like neighbours, and to about 0.03 electron. In our tests an imbalance of under 0.2 electron followed the gradient poorly. In a few test crystals an s electron was worth about +3.6 mm/s of shift, and a p electron −0.4."]}, "run_times": {"this_property": ["r²SCAN single point with electric field gradients (9 atoms, 2,662 k-points): 32 s on 16 vCPUs (AMD EPYC).", "r²SCAN single point with electric field gradients (9 atoms, 1,377 k-points): 59 s on 4 vCPUs (AMD EPYC).", "r²SCAN single point (9 atoms, 637 k-points): 49 s on 4 vCPUs (AMD EPYC).", "Together these used 16 vCPU-minutes."]}}